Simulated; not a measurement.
{"formula": "YMn2PN", "space_group": "Cmcm", "property": "plasma frequency and Fermi velocity", "method": {"name": "r²SCAN", "program": "The DFT code and BoltzTraP2 26.3.1", "known_error": "In our tests on 28 metals, its plasma frequencies missed the measured ones by 13% in the median and were mostly too high, most of all in the magnets Fe and FeSn, at 1.7 and 2.6 times the measured."}, "notes": ["BoltzTraP2 interpolated the bands from 350 irreducible k-points. The sums over the Fermi surface are at 300 K, without spin–orbit coupling. The plasma frequency is Drude's, unscreened. All electrons are taken to have one mean free path λ, which isn't calculated. Correlations that make electrons heavier are left out.", "These are the figures of the magnetic order that is given, and can change much with that order.", "The remaining notes are on the crystal's structure and ground state.", "r²SCAN can give a metal moments that are too large, or that the real one lacks, and can choose the wrong order."], "structure": {"cell": {"a": 3.556, "b": 11.202, "c": 6.991}, "sites": [["Y", "4c", 0, 0.4617, 0.25], ["Mn", "8f", 0, 0.1651, 0.0558], ["P", "4c", 0, 0.739, 0.25], ["N", "4a", 0, 0, 0]], "relaxed_in": "r²SCAN", "starting_structure": "a calculated one, made by putting other elements into a structure from the Materials Project or the Crystallography Open Database and relaxing it with the learned potential PET-OMat"}, "values": {"plasma_frequency_eV": 2.17, "rms_fermi_velocity_1e5_m_per_s": 2.35, "resistivity_times_mean_free_path_1e-16_ohm_m2": 26.7, "lowest_plasma_frequency_eV": 1.37, "highest_plasma_frequency_eV": 2.51, "resistivity_times_mean_free_path_along_best_axis_1e-16_ohm_m2": 20.3, "resistivity_times_mean_free_path_along_worst_axis_1e-16_ohm_m2": 70.3}, "ground_state": {"method": "r²SCAN", "program": "dft", "energy_above_hull_meV_per_atom": 0, "magnetic_order": "antiferromagnetic"}, "notes_on_the_results": {"notes": ["The plasma frequency is 2.51 eV along a, 2.42 along c and 1.37 along b, with a root mean square of 2.17. On their own k-mesh, these sums have 0.45 states per eV and atom at the Fermi level.", "The resistivity times λ is 20.3 × 10⁻¹⁶ Ω m² along a, 20.5 along c and 70.3 along b, with a harmonic mean of 26.7."]}, "run_times": {"this_property": ["r²SCAN single point with band energies, 5 runs (20 atoms, 300 k-points, spin-polarised): from 35 s (bands at 60 k-points) to 77 s (bands at 320 k-points) on 16 vCPUs (AMD EPYC), summing to 4.9 min.", "BoltzTraP2, band interpolation and Boltzmann transport, 3 runs (20 atoms, 10 bands): from 3 s (60 irreducible k-points) to 4 s (350 irreducible k-points) on 4 vCPUs (AMD EPYC), summing to 11 s.", "Together these used 79 vCPU-minutes."]}}